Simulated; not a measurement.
{"formula": "Zr2Rh5AlB2", "space_group": "P4/mbm", "property": "electric field gradients and quadrupole couplings", "method": {"name": "r²SCAN", "program": "dft", "known_error": "In our tests on 74 crystals, 83 quadrupole couplings of various elements lay typically 10% from the measured ones, and within 25% four times in five, though small ones can be far off."}, "notes": ["The gradients are for atoms at rest. Vzz is the tensor's principal value of largest size. A coupling is the size of eQVzz/h, for the isotope's tabulated quadrupole moment Q (Stone, IAEA, INDC(NDS)-0833, 2021). A site's number counts its element's sites in the structure's order."], "caution": "Some of these results are doubtful; see the notes after them.", "values": {"sites": {"Zr": {"Vzz_1e21_V_per_m2": -4.05, "asymmetry": 0.15, "isotope": "91Zr", "quadrupole_coupling_size_MHz": 17.2, "highest_NQR_line_MHz": 5.14}, "Rh1": {"Vzz_1e21_V_per_m2": -5.82, "asymmetry": 0.38}, "Rh2": {"Vzz_1e21_V_per_m2": -2.82, "asymmetry": 0.09}, "Al": {"Vzz_1e21_V_per_m2": 0.83, "asymmetry": 0.0, "Vzz_axis": "along c", "isotope": "27Al", "quadrupole_coupling_size_MHz": 2.94, "highest_NQR_line_MHz": 0.882}, "B": {"Vzz_1e21_V_per_m2": -0.3, "asymmetry": 0.27, "isotope": "11B", "quadrupole_coupling_size_MHz": 0.296, "highest_NQR_line_MHz": 0.15}}}, "structure": {"cell": {"a": 9.213, "c": 3.164}, "sites": [["Zr", "4g", 0.1757, 0.6757, 0], ["Rh", "2c", 0, 0.5, 0.5], ["Rh", "8j", 0.0701, 0.2172, 0.5], ["Al", "2a", 0, 0, 0], ["B", "4g", 0.3771, 0.8771, 0]], "relaxed_in": "r²SCAN", "starting_structure": "a calculated one from the Alexandria database"}, "ground_state": {"method": "r²SCAN", "program": "dft", "energy_above_hull_meV_per_atom": 48, "magnetic_order": "none"}, "notes_on_the_results": {"notes": ["By Löwdin's projections, Al's p orbital along the axis of Vzz holds 0.72 electrons, and the two across it 0.84 each on average. These counts move charge from anions to cations, so they compare only between sites with like neighbours, and to about 0.03 electron. In our tests an imbalance of under 0.2 electron followed the gradient poorly.", "At Zr, Rh1, Rh2 and B, a coarser mesh of k-points may change the gradient by up to a quarter, or by 0.04 × 10²¹ V/m² where it is small."]}, "run_times": {"this_property": ["r²SCAN single point with electric field gradients, 2 runs (20 atoms): 15 s (324 k-points) and 28 s (700 k-points) on 16 vCPUs (Intel Xeon).", "r²SCAN single point (20 atoms, 324 k-points): 15 s on 16 vCPUs (Intel Xeon).", "Together these used 15 vCPU-minutes."]}}